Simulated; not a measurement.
{"film": "amorphous SiO₂", "guest": "Sc", "method": "Plane-wave PAW DFT in our DFT code, at Γ, in fixed periodic cells with one added atom of the guest. Many starts were proposed by a learned potential, and r²SCAN found every structure here, with a cutoff of 330 eV, coarse grids and a held total spin. Energies are single points at those structures, with a free spin and the program's search for lower electronic states, in r²SCAN, r²SCAN+rVV10 and PBEsol at 570 eV, and in HSE06 and DD-PBE0 at 510 eV. (The cutoffs are smooth, and the program's warnings quote their upper ends, 10% higher.) Another method may prefer another site, spin or path than r²SCAN's. DD-PBE0 is PBE0 with 1/ε∞ of exact exchange, here 0.47. A full shell with a wide gap was tested for a magnetic state only in r²SCAN. There is no spin–orbit coupling, and no thermal or zero-point term. A cell's highest filled and lowest empty Kohn–Sham levels are given where they lie at the guest, shifted for its images, which can put them outside the gap.", "cells": "The film is modelled by 6 periodic cells, with no surface, which were chosen from 12 for a low energy, a wide gap and few dangling bonds. First the learned potential PET-MAD-S 1.6 quenched them from the melt at a median rate of about 80 K/ps, with springs to keep hot anions from pairing. r²SCAN, in an earlier build of our DFT code, then aged each by keeping whichever of over 100 local disturbances lowered it, and r²SCAN+rVV10 relaxed it to zero stress. This record uses 4 of them.", "check_against_measurements": "We found no measured energy of solution or charge level to check these against. Ten ions' bonds in silica, two silicate glasses and As₂Se₃ were a mean of 3.7% from those in X-ray absorption, and mostly too long, which missed our mark of 3%. The measured ions have compensating charges nearby, which these lack, and six are in a glass of another composition.", "known_errors": "Cells scatter by a median 0.14 eV, and in 10 trials another seed's first search moved the stablest energy by a mean of 0.15 eV (each about 6% of a typical one), and at worst by 0.65 eV. In cells four times as large, 9 energies at charge +1 moved by a mean of 0.02 eV (about 1%), 16 at +2 by 0.10 eV (2%), and 10 at higher charges by 0.25 eV (5%), and at worst by 0.53 eV. About a tenth of charged sites have a potential that is centred away from the guest, and can be further off. VASP's r²SCAN, at the same structures, differed from 21 energies of solution by a mean of 0.04 eV (1.5%). A search twice as hard found a site over 0.1 eV lower for 16 of 81 charges, and ended that much higher for 3. Real films have rarer and deeper sites, and other defects, than a few small cells do, and their density may differ.", "film_alone": {"atoms_in_a_cell": {"O": 72, "Si": 36}, "density_g_per_cm3": 2.24, "r²SCAN_permittivity_at_Γ_as_a_median_of_three_cells": {"static": 3.82, "optical": 2.14}, "gap_at_Γ_eV": {"r²SCAN": 6.39, "r²SCAN+rVV10": 6.27, "PBEsol": 5.66, "HSE06": 7.5, "DD-PBE0": 10.58}}, "definitions": "An energy of solution is that of moving one atom from its own crystal (hcp Sc, relaxed in each semilocal method on a dense mesh), or from the vacuum, to the lowest site found in a cell. Any electrons go to or from the middle of that method's gap. A real contact sets another Fermi level, and each eV higher adds the charge × 1 eV, so a negative energy needn't mean that the metal dissolves. A charge is the whole cell's, and needn't be the guest's oxidation state. Its images are corrected by Kumagai and Oba's scheme. Charges from 0 to +3 were tried. A learned potential relaxed over 100 starts in a cell, in its voids and its bonds, and at each charge r²SCAN relaxed the lowest few and some others. In cell 4 r²SCAN also started from low sites found there for Hf. The guest replaces no atom, so a slow reaction with the film could end lower. A charge has values only if r²SCAN leaves no loose electron, hole or spin in the film in at least half of the cells, though the film's own bonds may take up or give a pair of electrons. A level under 0 or over the gap lies in a band. Two of the film's atoms count as bonded up to 0.33 Å over their covalent radii's sum, unless both are Si, Ge, B or P and they share two or more N, O or C neighbours. A bond is listed as broken or made only if their distance also changes by over 0.5 Å, and a metal's contacts with metals, Si or Ge aren't listed.", "stablest_charge_at_mid-gap": {"r²SCAN": "+1", "r²SCAN+rVV10": "+1", "PBEsol": "+1", "HSE06": "+1", "DD-PBE0": "+1"}, "its_mean_energy_of_solution_eV": {"from_its_crystal": {"r²SCAN": -0.87, "r²SCAN+rVV10": -1.03, "PBEsol": -0.83}, "from_the_free_atom": {"r²SCAN": -4.88, "r²SCAN+rVV10": -5.23, "PBEsol": -5.36, "HSE06": -4.71, "DD-PBE0": -4.78}}, "references'_moments_μB": {"the_free_atom": 1.0, "an_atom_of_its_crystal": {"r²SCAN": 0.7, "r²SCAN+rVV10": 0.7, "PBEsol": 0.0}}, "mean_charge_levels_over_the_valence_edge_eV": {"r²SCAN": {"+3/+2": 1.7, "+2/+1": 2.18, "+1/0": 4.51}, "r²SCAN+rVV10": {"+3/+2": 1.72, "+2/+1": 2.19, "+1/0": 4.48}, "PBEsol": {"+3/+1": 1.62, "+1/0": 4.28}, "HSE06": {"+3/+2": 2.49, "+2/+1": 3.04, "+1/0": 5.44}, "DD-PBE0": {"+3/+2": 4.2, "+2/+1": 5.22, "+1/0": 7.36}}, "methods_agree_on": {"the_stablest_charge": true, "the_sign_from_its_crystal": true, "the_sign_from_the_free_atom": true}, "by_charge": {"0": {"mean_from_its_crystal_eV": {"r²SCAN": 0.44, "r²SCAN+rVV10": 0.32, "PBEsol": 0.62}, "mean_from_the_free_atom_eV": {"r²SCAN": -3.57, "r²SCAN+rVV10": -3.88, "PBEsol": -3.91, "HSE06": -3.03, "DD-PBE0": -2.71}, "r²SCAN_lowest_sites": {"cell 1": {"from_its_crystal_eV": 0.57, "film's_bonds_changed": {"broken": {"Si–O": 2}}, "neighbours_Å": "O 1.88, O 1.90, O 2.10, O 2.14, O 2.48", "guest's_Bader_charge_e": 2.12, "cell's_moment_μB": 1.0, "guest's_Hirshfeld_moment_μB": 0.01, "highest_filled_level": {"over_the_film's_valence_edge_eV": 2.58, "share_on_the_guest": 0.0}, "lowest_empty_level": {"over_the_film's_valence_edge_eV": 5.39, "share_on_the_guest": 0.01}, "atoms_within_3.6_Å_of_the_guest_xyz": "O -1.75 0.25 -0.65; O 0.11 -1.90 0.00; O 0.39 1.29 1.60; O 1.13 1.64 -0.79; O 2.38 0.09 0.71; Si 1.98 1.78 0.81; O 0.62 0.71 -3.11; Si 0.15 -3.07 -1.07; Si -3.28 -0.18 -0.62; Si 1.40 1.92 -2.38; O -1.93 -1.53 2.41; O 2.85 -1.25 -1.49; Si 0.13 1.54 3.20"}, "cell 2": {"from_its_crystal_eV": 0.55, "film's_bonds_changed": {"broken": {"Si–O": 1}}, "neighbours_Å": "O 1.93, O 2.47, O 2.49, O 2.51, Si 2.70", "guest's_Bader_charge_e": 1.56, "cell's_moment_μB": 1.0, "guest's_Hirshfeld_moment_μB": 0.73, "highest_filled_level": {"over_the_film's_valence_edge_eV": 5.18, "share_on_the_guest": 0.71}, "atoms_within_3.6_Å_of_the_guest_xyz": "O -0.66 -0.74 -1.66; O -1.13 -1.84 1.19; O 1.01 0.22 2.26; O 1.89 0.44 -1.60; Si -1.56 2.09 -0.72; O 1.38 -2.20 1.62; O -1.00 1.82 2.64; Si 2.11 -1.02 2.46; Si -1.13 -1.83 -2.69; Si -0.06 -2.85 1.95; O 2.30 -2.10 -1.53; Si 2.07 2.01 -2.06; Si 0.02 0.90 3.44; O -2.95 1.44 -1.39; O 1.91 2.92 -0.76"}, "cell 3": {"from_its_crystal_eV": 0.18, "film's_bonds_changed": {"broken": {"Si–O": 2}}, "neighbours_Å": "O 1.92, O 1.92, O 2.10, O 2.27, O 2.33", "guest's_Bader_charge_e": 2.11, "cell's_moment_μB": 1.0, "guest's_Hirshfeld_moment_μB": 0.03, "highest_filled_level": {"over_the_film's_valence_edge_eV": 4.77, "share_on_the_guest": 0.01}, "lowest_empty_level": {"over_the_film's_valence_edge_eV": 5.94, "share_on_the_guest": 0.7}, "atoms_within_3.6_Å_of_the_guest_xyz": "O -1.34 -1.34 0.29; O 1.44 -0.74 -1.04; O 0.37 0.11 2.06; O 0.86 1.99 0.65; O -0.39 1.81 -1.42; Si 0.94 2.61 -0.82; Si 1.57 1.57 2.22; Si 2.24 -2.12 -1.04; Si -2.07 -2.09 1.51; Si -0.49 -0.36 3.37; O 1.82 -2.90 0.33; O -1.02 0.22 -3.28; O 2.24 2.09 -1.59"}, "cell 4": {"from_its_crystal_eV": 0.46, "film's_bonds_changed": {"broken": {"Si–O": 2}}, "neighbours_Å": "O 1.91, O 1.95, O 2.12, O 2.21, O 2.25, O 2.81", "guest's_Bader_charge_e": 2.1, "cell's_moment_μB": 1.0, "guest's_Hirshfeld_moment_μB": 0.02, "highest_filled_level": {"over_the_film's_valence_edge_eV": 4.77, "share_on_the_guest": 0.01}, "lowest_empty_level": {"over_the_film's_valence_edge_eV": 5.98, "share_on_the_guest": 0.74}, "atoms_within_3.6_Å_of_the_guest_xyz": "O -0.36 -1.63 0.91; O -0.61 1.23 1.38; O 2.02 0.46 -0.41; O 0.34 0.39 -2.14; O -1.83 -0.33 -1.27; O 1.77 0.52 2.11; Si 0.32 1.09 2.66; Si -1.18 0.27 -2.65; Si 2.87 0.75 0.96; Si 2.13 0.70 -2.24; Si -1.68 -2.49 1.18; Si -3.19 -1.20 -0.92"}}}, "+1": {"mean_from_its_crystal_eV": {"r²SCAN": -0.87, "r²SCAN+rVV10": -1.03, "PBEsol": -0.83}, "mean_from_the_free_atom_eV": {"r²SCAN": -4.88, "r²SCAN+rVV10": -5.23, "PBEsol": -5.36, "HSE06": -4.71, "DD-PBE0": -4.78}, "r²SCAN_lowest_sites": {"cell 1": {"from_its_crystal_eV": -0.97, "charge_correction_in_that_eV": 0.45, "film's_bonds_changed": {"broken": {"Si–O": 3}, "made": {"Si–O": 1, "Si–Si": 1}}, "neighbours_Å": "O 1.86, O 1.89, O 2.24, O 2.31, O 2.32", "cell's_moment_μB": 0, "lowest_empty_level": {"over_the_film's_valence_edge_eV": 4.89, "share_on_the_guest": 0.77}, "atoms_within_3.6_Å_of_the_guest_xyz": "O -1.32 -0.32 -1.28; O 1.64 0.65 -0.68; O 0.59 -2.13 0.36; O -1.37 1.30 1.33; O -0.53 -0.82 2.11; Si -1.93 0.06 2.27; Si 0.05 -2.34 1.93; Si 2.67 1.70 -0.06; O 1.93 2.43 1.20; Si 0.36 -3.24 -0.88; O -1.16 3.19 -0.30; O 0.60 -2.48 -2.25; Si -1.08 2.96 1.31; Si -2.35 -0.79 -2.42"}, "cell 2": {"from_its_crystal_eV": -0.8, "charge_correction_in_that_eV": 0.46, "film's_bonds_changed": {"broken": {"Si–O": 1}}, "neighbours_Å": "O 1.85, O 2.27, O 2.40, O 2.54, Si 2.77", "guest's_Bader_charge_e": 1.94, "cell's_moment_μB": 0, "highest_filled_level": {"over_the_film's_valence_edge_eV": 1.26, "share_on_the_guest": 0.28}, "lowest_empty_level": {"over_the_film's_valence_edge_eV": 3.9, "share_on_the_guest": 0.78}, "atoms_within_3.6_Å_of_the_guest_xyz": "O -0.72 -0.67 -1.57; O 1.81 0.44 -1.30; O -1.13 -1.73 1.23; O 0.97 0.25 2.33; Si -1.67 2.12 -0.62; O 1.36 -2.17 1.72; O 2.23 -2.08 -1.35; Si -1.18 -1.81 -2.60; Si 2.02 2.01 -1.85; O -1.04 1.83 2.70; Si -0.10 -2.78 2.04; Si 2.08 -0.98 2.58; O 1.75 2.93 -0.57; Si 3.03 -0.70 -1.59; O -2.98 1.40 -1.28"}, "cell 3": {"from_its_crystal_eV": -0.98, "charge_correction_in_that_eV": 0.47, "film's_bonds_changed": {"broken": {"Si–O": 2}}, "neighbours_Å": "O 1.88, O 1.89, O 2.25, O 2.33, O 2.46", "guest's_Bader_charge_e": 2.12, "cell's_moment_μB": 0, "highest_filled_level": {"over_the_film's_valence_edge_eV": 0.13, "share_on_the_guest": 0.01}, "lowest_empty_level": {"over_the_film's_valence_edge_eV": 4.28, "share_on_the_guest": 0.09}, "atoms_within_3.6_Å_of_the_guest_xyz": "O 1.70 -0.57 -0.56; O -1.06 -1.43 0.62; O -0.08 2.12 -0.73; O 0.47 0.60 2.20; O -0.79 0.39 -2.29; Si -0.60 2.05 -2.31; Si 1.32 2.94 -0.33; Si 2.56 -1.94 -0.61; Si -1.80 -2.00 1.93; O 1.52 2.73 1.25; O 2.49 2.22 -1.13; Si 1.66 1.83 2.59; O -3.01 -0.87 -1.74; O 2.11 -2.83 0.67"}, "cell 4": {"from_its_crystal_eV": -0.75, "charge_correction_in_that_eV": 0.47, "film's_bonds_changed": {"broken": {"Si–O": 1}}, "neighbours_Å": "O 1.94, O 2.15, O 2.18, O 2.19, O 2.28, O 2.29, O 2.38", "guest's_Bader_charge_e": 2.12, "cell's_moment_μB": 0, "highest_filled_level": {"over_the_film's_valence_edge_eV": 1.25, "share_on_the_guest": 0.01}, "lowest_empty_level": {"over_the_film's_valence_edge_eV": 4.4, "share_on_the_guest": 0.78}, "atoms_within_3.6_Å_of_the_guest_xyz": "O 1.72 -0.89 0.06; O -0.85 1.97 0.17; O -0.66 -1.80 -1.03; O 0.68 1.31 -1.61; O 0.78 0.03 2.14; O -1.56 0.45 -1.61; O -1.66 -0.30 1.67; Si 2.21 -0.70 1.57; Si -0.94 2.06 -1.65; Si -1.67 -1.06 -2.14; O -0.47 -2.63 1.33; Si -0.61 -0.25 2.97; Si -0.85 -3.18 -0.13; Si 2.17 1.96 -1.81; O 2.91 1.81 -0.40; Si -0.51 3.40 0.89"}}}, "+2": {"mean_from_its_crystal_eV": {"r²SCAN": 0.14, "r²SCAN+rVV10": -0.09, "PBEsol": 0.47}, "mean_from_the_free_atom_eV": {"r²SCAN": -3.87, "r²SCAN+rVV10": -4.28, "PBEsol": -4.06, "HSE06": -4.01, "DD-PBE0": -4.71}, "r²SCAN_lowest_sites": {"cell 1": {"from_its_crystal_eV": 0.19, "charge_correction_in_that_eV": 1.68, "film's_bonds_changed": "none", "neighbours_Å": "O 2.29, O 2.30, O 2.35, O 2.37, O 2.39", "guest's_Bader_charge_e": 1.68, "cell's_moment_μB": 1.0, "guest's_Hirshfeld_moment_μB": 0.85, "highest_filled_level": {"over_the_film's_valence_edge_eV": 1.9, "share_on_the_guest": 0.83}, "lowest_empty_level": {"over_the_film's_valence_edge_eV": 3.37, "share_on_the_guest": 0.82}, "atoms_within_3.6_Å_of_the_guest_xyz": "O 1.06 -0.27 2.00; O -1.54 -1.47 -0.87; O 2.34 -0.08 -0.07; O 0.35 1.61 -1.70; O -1.36 -0.30 1.94; Si 2.64 -0.45 1.51; Si -0.17 -0.23 3.11; O -3.28 -0.03 0.22; Si -3.03 -0.72 -1.21; O 0.22 -3.36 -0.33; Si -0.20 3.12 -1.28; Si -0.97 -2.96 -1.34; O -2.54 0.29 -2.34; Si 1.05 1.03 -3.15; O 0.59 3.46 0.08; O 2.35 0.24 -2.60; Si -3.02 -0.21 1.81"}, "cell 2": {"from_its_crystal_eV": 0.18, "charge_correction_in_that_eV": 1.69, "film's_bonds_changed": "none", "neighbours_Å": "O 2.27, O 2.35, O 2.40, O 2.54, O 2.62, O 2.62, O 2.64", "guest's_Bader_charge_e": 1.69, "cell's_moment_μB": 1.0, "guest's_Hirshfeld_moment_μB": 0.86, "highest_filled_level": {"over_the_film's_valence_edge_eV": 2.02, "share_on_the_guest": 0.84}, "lowest_empty_level": {"over_the_film's_valence_edge_eV": 3.17, "share_on_the_guest": 0.82}, "atoms_within_3.6_Å_of_the_guest_xyz": "O 0.06 -1.87 -1.28; O 2.16 0.33 -0.87; O 0.06 2.13 1.10; O 0.26 1.21 -2.22; O -0.51 -1.82 1.81; O -2.42 -0.96 0.32; O 1.24 0.25 2.32; Si -2.01 -1.19 1.91; Si 1.90 1.42 -2.10; Si 1.22 1.88 2.26; O -1.53 -0.55 -2.80; O -1.94 0.25 2.67; Si -1.22 -2.07 -2.35; Si 3.30 -0.78 -0.33; Si 1.53 -2.54 -1.77; O 2.61 -2.21 -0.63"}, "cell 3": {"from_its_crystal_eV": 0.33, "charge_correction_in_that_eV": 1.74, "film's_bonds_changed": "none", "neighbours_Å": "O 2.16, O 2.16, O 2.30, O 2.37, O 2.95", "guest's_Bader_charge_e": 1.66, "cell's_moment_μB": 1.0, "guest's_Hirshfeld_moment_μB": 0.88, "highest_filled_level": {"over_the_film's_valence_edge_eV": 1.6, "share_on_the_guest": 0.86}, "lowest_empty_level": {"over_the_film's_valence_edge_eV": 2.92, "share_on_the_guest": 0.83}, "atoms_within_3.6_Å_of_the_guest_xyz": "O 0.91 1.95 0.14; O -1.71 -1.27 0.36; O -0.43 0.59 -2.18; O 1.81 0.16 1.51; O -0.85 -0.48 2.78; Si 2.18 1.73 1.19; Si -2.14 -1.12 2.01; O -2.54 -0.78 -2.06; Si 0.83 1.35 -3.00; Si -2.86 -1.71 -0.83; Si 0.59 3.29 -0.83"}, "cell 4": {"from_its_crystal_eV": -0.13, "charge_correction_in_that_eV": 1.69, "film's_bonds_changed": {"broken": {"Si–O": 1}}, "neighbours_Å": "O 1.85, O 2.17, O 2.19, O 2.23, O 2.29, O 2.33", "guest's_Bader_charge_e": 2.15, "cell's_moment_μB": 1.0, "guest's_Hirshfeld_moment_μB": 0.01, "highest_filled_level": {"over_the_film's_valence_edge_eV": 0.13, "share_on_the_guest": 0.0}, "lowest_empty_level": {"over_the_film's_valence_edge_eV": 2.77, "share_on_the_guest": 0.56}, "atoms_within_3.6_Å_of_the_guest_xyz": "O 0.78 1.09 -1.27; O -0.88 -1.09 -1.65; O -1.96 0.98 0.12; O -0.03 1.65 1.49; O 0.91 -0.98 1.87; O -0.65 -2.19 0.49; Si -1.58 2.17 1.26; Si -1.38 -2.51 -0.94; Si 0.18 -2.48 1.86; Si 1.39 2.19 2.21; Si -1.54 -0.37 -3.04; Si 1.60 2.02 -2.32; Si -3.21 1.18 -1.02"}}}, "+3": {"mean_from_its_crystal_eV": {"r²SCAN": 1.63, "r²SCAN+rVV10": 1.33, "PBEsol": 1.59}, "mean_from_the_free_atom_eV": {"r²SCAN": -2.38, "r²SCAN+rVV10": -2.87, "PBEsol": -2.94, "HSE06": -2.74, "DD-PBE0": -3.62}, "r²SCAN_lowest_sites": {"cell 1": {"from_its_crystal_eV": 1.12, "charge_correction_in_that_eV": 3.5, "film's_bonds_changed": {"broken": {"Si–O": 1}, "made": {"Si–O": 1}}, "neighbours_Å": "O 1.86, O 2.17, O 2.21, O 2.31, O 2.41, O 2.84", "guest's_Bader_charge_e": 2.17, "cell's_moment_μB": 0, "lowest_empty_level": {"over_the_film's_valence_edge_eV": 1.43, "share_on_the_guest": 0.82}, "atoms_within_3.6_Å_of_the_guest_xyz": "O -0.39 -1.62 -0.83; O 2.15 -0.27 -0.12; O 0.90 -0.57 1.94; O 0.02 1.29 -1.91; O -1.50 -0.47 1.83; O 0.36 2.81 0.00; Si 2.46 -0.86 1.42; Si -0.36 -0.62 3.04; Si -0.36 2.86 -1.46; O -3.20 -1.13 0.06; O 2.13 -0.05 -2.65; Si -0.60 -3.10 -1.41; Si 0.84 0.67 -3.29; Si 3.18 0.13 -1.43; O -2.50 -0.73 -2.39"}, "cell 2": {"from_its_crystal_eV": 1.68, "charge_correction_in_that_eV": 3.76, "film's_bonds_changed": "none", "neighbours_Å": "O 2.02, O 2.12, O 2.15, O 2.16, O 2.24, O 2.28, O 2.85", "guest's_Bader_charge_e": 2.18, "cell's_moment_μB": 0, "lowest_empty_level": {"over_the_film's_valence_edge_eV": 1.05, "share_on_the_guest": 0.8}, "atoms_within_3.6_Å_of_the_guest_xyz": "O -0.02 -0.34 -1.99; O 0.31 -1.14 1.77; O 2.08 -0.46 0.34; O -1.06 1.80 -0.55; O -1.91 -0.78 0.86; O 0.04 1.64 1.59; O -0.09 -2.64 -1.06; Si 1.91 -0.85 1.96; Si -1.35 2.36 1.00; Si -1.23 -1.48 2.25; Si -0.55 -1.89 -2.42; O 1.76 1.54 -2.13; Si 0.60 0.88 -3.03; O -2.67 1.59 1.52; Si -3.35 0.17 1.01; O 2.06 0.46 2.84; Si 1.07 1.74 2.95; Si -1.58 2.53 -2.00"}, "cell 3": {"from_its_crystal_eV": 1.83, "charge_correction_in_that_eV": 3.72, "film's_bonds_changed": "none", "neighbours_Å": "O 2.05, O 2.11, O 2.14, O 2.17, O 2.24, O 2.28", "guest's_Bader_charge_e": 2.15, "cell's_moment_μB": 0, "lowest_empty_level": {"over_the_film's_valence_edge_eV": 1.09, "share_on_the_guest": 0.81}, "atoms_within_3.6_Å_of_the_guest_xyz": "O -0.47 1.23 1.57; O -0.96 -1.72 -0.75; O -0.15 1.27 -1.71; O 2.10 0.46 0.34; O 1.36 -1.34 -1.16; O -2.24 -0.04 0.40; Si 0.10 -2.00 -2.01; Si 2.76 -0.93 -0.34; Si -2.16 0.98 1.73; O 0.84 -1.87 2.22; Si -2.59 -1.49 -0.42; O -0.30 -0.95 -3.14; Si 0.37 2.92 -1.56; Si 2.58 2.10 0.26; Si -0.20 0.65 -3.31; O 1.87 2.64 -1.08; Si 0.53 2.34 2.43; O -0.49 3.51 -0.33; O 1.83 2.69 1.54"}, "cell 4": {"charge_correction_in_that_eV": 3.69, "film's_bonds_changed": "none", "neighbours_Å": "O 2.07, O 2.13, O 2.13, O 2.14, O 2.23, O 2.51", "guest's_Bader_charge_e": 2.19, "cell's_moment_μB": 0, "lowest_empty_level": {"over_the_film's_valence_edge_eV": 0.59, "share_on_the_guest": 0.84}, "atoms_within_3.6_Å_of_the_guest_xyz": "O -0.77 -1.05 -1.61; O 0.94 -0.82 1.73; O 0.11 1.80 1.15; O -1.83 1.10 -0.09; O -0.68 -2.06 0.51; O 0.30 0.99 -2.28; Si -1.46 2.37 0.97; Si -1.36 -2.47 -0.94; Si 0.25 -2.36 1.84; Si -0.94 0.01 -2.88; Si 1.52 2.38 1.90; Si -3.05 1.31 -1.29; Si 1.45 -0.24 3.27"}}}}, "run_times": ["the guest's starting places, by geometry alone, 4 runs: 10 to 11 s each on 4 vCPUs (AMD EPYC).", "relaxations with a learned potential, and not DFT, 32 runs (109 atoms): 5 to 28 s each on one shared H100.", "relaxations at each charge, in r²SCAN at the searches' cutoff, in our DFT code, 4 runs (109 atoms): 101 to 130 s each on one H200.", "relaxations at each charge, in r²SCAN at the searches' cutoff, in our DFT code, 5 runs (109 atoms): 81 to 1,171 s each on 4 vCPUs (AMD EPYC 9755, Intel Xeon).", "single points in r²SCAN, then r²SCAN+rVV10, then PBEsol, with the search for lower states, in our DFT code, 20 runs (108 to 109 atoms): 39 to 508 s each on 8 vCPUs (AMD EPYC, Intel Xeon).", "single points in HSE06, then DD-PBE0, with the search for lower states, in our DFT code, 4 runs (108 atoms): 13 to 14 s each on one H200.", "relaxations of the film with the guest taken out, in r²SCAN at the searches' cutoff, in our DFT code, 4 runs (108 atoms): 365 to 1,103 s each on 4 vCPUs (Intel Xeon).", "single points in r²SCAN, with the search for lower states, in our DFT code, 2 runs (108 atoms): 155 to 367 s each on 8 vCPUs (AMD EPYC, Intel Xeon).", "single points in HSE06, then DD-PBE0, with the search for lower states, in our DFT code, 12 runs (109 atoms): 14 to 43 s each on one H100.", "single points in HSE06, then DD-PBE0, with the search for lower states, in our DFT code, 4 runs (109 atoms): 127 to 928 s each on 16 vCPUs (AMD EPYC, Intel Xeon).", "the free atom in r²SCAN, in our DFT code (1 atoms): 70 s on 8 vCPUs (AMD EPYC).", "the free atom in r²SCAN+rVV10, in our DFT code (1 atoms): 98 s on 8 vCPUs (AMD EPYC).", "the free atom in PBEsol, in our DFT code (1 atoms): 54 s on 8 vCPUs (AMD EPYC).", "the free atom in HSE06, in our DFT code (1 atoms): 101 s on 8 vCPUs (AMD EPYC).", "the free atom in DD-PBE0, in our DFT code (1 atoms): 152 s on 8 vCPUs (AMD EPYC).", "the guest's own crystal, relaxed in r²SCAN, in our DFT code (2 atoms): 36 s on 8 vCPUs (AMD EPYC).", "the guest's own crystal, relaxed in r²SCAN+rVV10, in our DFT code (2 atoms): 35 s on 8 vCPUs (AMD EPYC).", "the guest's own crystal, relaxed in PBEsol, in our DFT code (2 atoms): 18 s on 8 vCPUs (AMD EPYC)."]}